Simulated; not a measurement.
{"formula": "Mg4ZrN4", "space_group": "P-1", "property": "point defect", "of": {"defect": "Li on Mg's site", "site": ["Mg", "2i", 0.2445, 0.9963, 0.0808]}, "method": {"name": "HSE06 supercell at one k-point, with the atoms held where r²SCAN left them after a search in PBEsol, and corrected for its size", "program": "VASP 6.6.1, with our DFT code for the band gap and the permittivities, and pydefect 0.10.1 for the correction", "known_error": "Only two deep acceptors' levels were checked, which were 0.06 and 0.13 eV deeper than measured; it binds localised holes less deeply than our study in r²SCAN, by up to 2 eV in the widest gaps."}, "notes": ["Only the nearest neighbours are listed, so longer bonds may be left out.", "The remaining notes are on the crystal's structure and ground state.", "The gap in r²SCAN is typically 20 to 30% too narrow, by our tests."], "caution": "Some of these results are doubtful; see the notes after them.", "structure": {"cell": {"a": 5.596, "b": 5.639, "c": 8.385, "alpha": 70.53, "beta": 81.18, "gamma": 67.37}, "sites": [["Mg", "2i", 0.2175, 0.3341, 0.2824], ["Mg", "2i", 0.2402, 0.5535, 0.9287], ["Mg", "2i", 0.2445, 0.9963, 0.0808], ["Mg", "2i", 0.2572, 0.7359, 0.5003], ["Zr", "2i", 0.2306, 0.1092, 0.7172], ["N", "2i", 0.0056, 0.0846, 0.3043], ["N", "2i", 0.0219, 0.3168, 0.8826], ["N", "2i", 0.3465, 0.3388, 0.4947], ["N", "2i", 0.4952, 0.8009, 0.8993]], "relaxed_in": "r²SCAN", "starting_structure": "a calculated one from the Materials Project"}, "values": {"host_band_gap_eV": 2.41, "stable_charges": [0, -1], "further_charges_may_be_stable": true, "transition_levels": [{"charges": "0/-1", "above_valence_band_eV": 0.61, "below_conduction_band_eV": 1.8}]}, "ground_state": {"method": "r²SCAN", "program": "our DFT code", "energy_above_hull_meV_per_atom": 115, "magnetic_order": "none"}, "notes_on_the_results": {"notes": ["Charges from +1 to −1 were calculated, in a supercell of 72 atoms whose images lie 10.4 Å apart. There, at one mean-value k-point, away from Γ, VASP relaxed twelve defect structures with PBEsol, and then, with r²SCAN, the best at each charge that the defect held. A relaxation stops, often at its first step in the second functional, once it is predicted to gain under 4 meV more in the first or 8 meV in the second, and that gain is counted. One that runs out of steps may have up to 50 meV left. The size correction (after Kumagai and Oba) uses a static permittivity of 12.3 to 16.7 by axis. Of three sites it is on the one that is lowest at a charge of −1, by 0.13 and 0.39 eV in PBEsol. Its other charges were started only there, and on another site its levels may differ. Of the four sites that Mg has, only three were calculated.", "VASP then ran HSE06 on two of the defect's structures and on the perfect cell, with the atoms held. Those are the states that were stable in r²SCAN or might become so, and the hybrid hasn't tested any other charge. The valence-band top is the perfect cell's highest level, moved by r²SCAN's step from its k-point to the true top, and the gap of 2.4 eV is HSE06's by our DFT code.", "As the Fermi level rises through the gap, the defect's charge goes from 0 to −1. (0/−1) lies 0.61 eV above the valence-band top and 1.80 eV below the conduction-band bottom. No positive state was found to be stable in the gap (but no starting structure put a second hole into the first one's distortion).", "Counting from the valence-band top, the study from r²SCAN's energies, in the same gap, has (0/−1) at 0.70 eV. That study's energy at a charge of 0 isn't plain r²SCAN's, whose self-interaction tends to spread a carrier. The trapped hole's energy is taken from its orbital, as calculated in the same structure without that carrier.", "At a charge of −1, it has 4 N at 2.08 to 2.29 Å, where Mg had 4 N at 2.12 to 2.22 Å. At a charge of 0, with one unpaired electron and 83% of the atoms' spin on two N, it has 4 N at 2.08 to 2.32 Å, where Mg had 4 N at 2.12 to 2.22 Å.", "With self-interaction taken out, the study in r²SCAN traps a hole 0.70 eV from the valence-band top, at a charge of 0. Methods can differ by half an eV or more on such a carrier, even on one structure.", "HSE06 often makes so wide a gap too narrow, by a few tenths of an eV or, in the widest, by over 2 eV, so levels may lie further from one edge or both than is given, and one just inside the true gap may be missed."]}, "run_times": {"this_property": ["Our DFT code, r²SCAN single point (18 atoms, 48 k-points): 8 s on 4 vCPUs (AMD EPYC 9R45).", "Our DFT code, HSE06 single point with band energies (18 atoms, 48 k-points, bands at 2 k-points): 1.9 min on 16 vCPUs (AMD EPYC).", "Our DFT code, r²SCAN single point with band energies (18 atoms, 90 k-points, bands at 4 k-points): 8 s on 16 vCPUs (AMD EPYC).", "Our DFT code, r²SCAN DFPT Γ-point phonons, permittivity and Born charges with their ground state (18 atoms, 75 k-points, further k-points of its own for the field's response): 71 s on 16 vCPUs (AMD EPYC).", "pydefect, finite-size charge corrections, 21 runs: 2 to 3 s each on 4 vCPUs, summing to 49 s.", "Its runs, timed or not, include those on the perfect crystal, and the semilocal search for the defect's structures."]}}